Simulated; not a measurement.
{"formula": "Y2Ni2Sn", "space_group": "Immm", "property": "surface energy and work function", "of": {"face": "(1 0 1)", "termination": "half a plane of Ni, with Y at 1.13 Å beneath it as cut"}, "method": {"name": "r²SCAN on a slab", "program": "dft", "known_error": "In our r²SCAN tests, work functions were 0.2 eV too low on average and up to 0.7 (37 faces of 16 crystals), and five elements' mean surface energies within 21% of measurement; compounds' are untested."}, "notes": ["The slab has no spin, so any moment that Ni would take up at the face is left out.", "The surface stress is rough: in our test on one face of a metal, it went from 0.8 to 1.9 N/m with the mesh and the thickness.", "The cut leaves half of one plane on each side, and a face that ends in a whole plane can have very different values.", "The cut breaks 23.0 Y–Ni (2.95 to 2.97 Å), 7.7 Ni–Sn (2.67 Å), 7.7 Y–Sn (3.26 Å) and 7.7 Y–Y (3.60 Å) bonds per nm², for the two new faces together.", "The slab is bare and stoichiometric. A learned potential (PET-OMat) chose its cut and starting positions, from which r²SCAN relaxed it. A reconstruction may have been missed, and no other thickness was tried.", "The values leave out spin–orbit coupling."], "structure": {"cell": {"a": 4.267, "b": 5.592, "c": 8.314}, "sites": [["Y", "4i", 0, 0, 0.2972], ["Ni", "4g", 0, 0.2881, 0], ["Sn", "2b", 0, 0.5, 0.5]], "relaxed_in": "r²SCAN", "starting_structure": "a calculated one from the Materials Project", "slab": {"atoms": 40, "thickness_A": 15.2, "surface_cell": {"a": 5.59, "b": 9.34, "gamma": 90.0}}}, "values": {"surface_energy_J_per_m2": 1.4, "work_function_eV": 3.63, "tensile_surface_stress_averaged_over_directions_N_per_m": 0.6, "outer_atoms_move_out_from_slab_middle_A": {"Ni": -0.34}}, "ground_state": {"method": "r²SCAN", "program": "dft", "energy_above_hull_meV_per_atom": 19, "magnetic_order": "none"}, "notes_on_the_results": {"notes": ["Another cut of this face gives 1.52 J/m², as the mean of its two sides.", "Another cut of this face gives 1.43 J/m², as the mean of its two sides."]}, "run_times": {"this_property": ["The learned potential PET-OMat, first guess at the structure, which DFT may not use (5 atoms): 9 s on 4 vCPUs (AMD EPYC).", "The learned potential PET-OMat, screening and relaxations of candidate slabs, 4 runs (at most 112 atoms): from 27 s (1 face) to 1.9 min (12 faces) on 16 vCPUs, summing to 3.5 min.", "r²SCAN relaxation in a fixed cell, 6 runs (cell with vacuum): from 26 s (15 atoms, 81 k-points, 5 steps) to 1.9 min (40 atoms, 28 k-points, 5 steps) on 16 vCPUs (AMD EPYC), summing to 6.0 min.", "r²SCAN single point, 8 runs: from 20 s (15 atoms, 169 k-points, cell with vacuum) to 2.4 min (40 atoms, 60 k-points, cell with vacuum) on 16 vCPUs (AMD EPYC), summing to 7.5 min.", "r²SCAN single point, 3 runs (5 atoms): from 44 s (1,800 k-points) to 93 s (2,366 k-points) on 4 vCPUs (AMD EPYC), summing to 3.7 min.", "Together these used 4.8 vCPU-hours.", "These runs were for 6 cuts of its faces together."]}}